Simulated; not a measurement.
{"formula": "CsVBr3", "space_group": "P6_3/mmc", "property": "relaxed structure and formation energy", "method": {"name": "r²SCAN+U+rVV10 (U = 1 eV on V)", "program": "dft", "known_error": "On oxides and halides with a U in our tests, it missed measured formation enthalpies by 0.03 eV per atom and volumes by 2% on average. Its competing phases and elements may have used any of our builds. Put on one zero, their energies agreed within 0.13 meV per atom in nine of ten, but about one magnetic run in fifty ended in another state."}, "notes": ["A learned potential took the relaxation's first steps, and DFT finished it. No distortion of lower symmetry was looked for, except any that an order of spins or orbitals brings, so the crystal may be unstable against one.", "The hull is built from a list of measured and predicted phases of these elements, in the same method. Most of those were relaxed by a learned potential and then loosely by DFT, which in a few left the potential's cell as it was.", "The energies of the metals with a U, and of O₂, F₂ and Cl₂, each have a shift that is fitted to measured formation enthalpies.", "The formation energy is relative to bcc Cs, V's fitted energy and solid Br₂.", "Our list of phases has no other structure of this formula, so none was compared.", "Its gap is called direct or indirect in the zone of the magnetic cell, which is twice as large as the crystal's primitive cell and folds its bands.", "In our tests on five chlorides and bromides, the gap in r²SCAN with a U was up to 1.5 eV too narrow.", "r²SCAN+U+rVV10 can choose the wrong magnetic order, or give one to a crystal that really has none."], "structure": {"cell": {"a": 7.534, "c": 6.305}, "sites": [["Cs", "2c", "1/3", "2/3", 0.25], ["V", "2a", 0, 0, 0], ["Br", "6h", 0.8374, 0.6748, 0.25]], "relaxed_in": "r²SCAN+U+rVV10 (U = 1 eV on V)", "before_relaxation": {"source": "a measured one from the Crystallography Open Database", "space_group": "P6_3/mmc", "cell": {"a": 7.57, "c": 6.32}, "sites": [["Cs", "2c", "1/3", "2/3", 0.25], ["V", "2a", 0, 0, 0], ["Br", "6h", 0.84, 0.68, 0.25]]}}, "values": {"formation_energy_eV_per_atom": -1.617, "energy_above_hull_meV_per_atom": 0, "band_gap_eV": 3.13, "gap_is_direct": true, "least_direct_gap_eV": 3.13, "density_g_per_cm3": 4.54, "volume_Å3_per_atom": 31.0, "magnetic_order": "antiferromagnetic", "kind_of_order_is_decided_in_this_method": true, "net_moment_μB_per_formula_unit": 0.0, "dimensions_of_bonding": 3, "is_polar": false, "nearest_neighbours_Å": {"V–Br": 2.64, "Cs–Br": 3.77}, "neighbours": {"Cs": "12 Br (6 at 3.77 and 6 at 3.86 Å) [CsBr₁₂ anticuboctahedron]", "V": "6 Br at 2.64 Å and 2 V at 3.15 Å [VBr₆ octahedron]", "Br": "2 V at 2.64 Å (73° apart) and 4 Cs (2 at 3.77 and 2 at 3.86 Å)"}, "lowest_mixture_of_other_formulas": [{"formula": "VBr2", "space_group": "P-3m1", "share_of_atoms": 0.6, "formation_energy_eV_per_atom": -1.209, "structure_is_from": "the Materials Project"}, {"formula": "CsBr", "space_group": "Pm-3m", "share_of_atoms": 0.4, "formation_energy_eV_per_atom": -2.06, "structure_is_from": "the Materials Project"}], "energy_above_that_mixture_meV_per_atom": -67}, "measured": ["Measured at an unlisted temperature: a = 7.570 Å and c = 6.320 Å (Hauser et al., Journal of Solid State Chemistry 56, 343, 1985; COD 1530067). The relaxed volume is 1.2% smaller. In the measured cell, the relaxed fractional coordinates put every atom within 0.04 Å of its measured place.", "The measured magnetic order is antiferromagnetic, in a 120° triangular pattern, by neutron scattering, at low temperature (quoted by Collins and Petrenko, arXiv:cond-mat/9706153, 1997).", "The measured ordered moment of its V atoms is 1.87 μB, at a low temperature, by neutron scattering (quoted by Collins and Petrenko, arXiv:cond-mat/9706153, 1997).", "The measured Néel temperature is 20.4 K, by neutron scattering (quoted by Collins and Petrenko, arXiv:cond-mat/9706153, 1997).", "A real order can be non-collinear, or repeat over a longer distance than any of the few arrangements that are calculated.", "An ordered moment that is measured by neutrons includes the orbital part, and in an antiferromagnet is lowered by zero-point fluctuations of the spins, while a calculated one is the spin within a sphere.", "Measured: volume 31.36 Å³/atom (diffraction)."], "notes_on_the_results": {"notes": ["Through its 6 Br, V shares faces with 2 V. That count leaves out Cs.", "The relaxed crystal is itself among the listed phases, one from the Materials Project, and the Materials Project or the COD lists a sample in its space group.", "Occupations of the d shells' natural orbitals, out of 1 for each spin, with U = 1 eV on V: V, majority 0.99 × 2, 0.97, 0.17 × 2 and minority 0.13 × 2, 0.06, 0.03 × 2."]}, "run_times": {"relaxation_and_ground_state": ["r²SCAN+U+rVV10 single point, 6 runs (spin-polarised): from 9 s (10 atoms, 36 k-points) to 21 s (20 atoms, 18 k-points, light settings) on 4 vCPUs (AMD EPYC), summing to 70 s.", "r²SCAN+U+rVV10 single point, 4 runs (20 atoms, spin-polarised): from 9 s (32 k-points, light settings) to 15 s (64 k-points) on 16 vCPUs (AMD EPYC), summing to 46 s.", "r²SCAN+U+rVV10 relaxation, 2 runs (spin-polarised): 13 s (10 atoms, 36 k-points, 6 steps) and 14 s (20 atoms, 18 k-points, 5 steps) on 16 vCPUs (AMD EPYC).", "r²SCAN+U+rVV10 single point (10 atoms, 36 k-points, light settings): 9 s on 4 vCPUs (AMD EPYC).", "r²SCAN+U+rVV10 single point with band energies, 2 runs (20 atoms, 64 k-points, spin-polarised): 30 s (bands at 39 k-points) and 34 s (bands at 48 k-points) on 16 vCPUs (AMD EPYC).", "Together these used 42 vCPU-minutes."]}}